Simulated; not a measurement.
{"formula": "GeSe", "space_group": "Pnma", "property": "band gap's change with temperature", "method": {"name": "the non-adiabatic theory of Allen, Heine and Cardona, with r²SCAN's electrons and harmonic phonons from displaced atoms in a supercell", "program": "VASP 6.6.1, with our DFT code for the Born charges, the electronic permittivity and the expansion's effect on the gap; UPET 0.3.1 for the learned potentials; phonopy 4.13.0 to test the phonons; and our own scripts for the force constants, the longest polar waves, Fröhlich's estimate and the expansion", "known_error": "In our tests on tetrahedral group IV, III–V and II–VI semiconductors, 12 slopes near 300 K were typically 12% off measurement, mostly too gentle, and 15 zero-point shifts 40% off (most against the values in Miglio et al., arXiv:2011.12765), mostly too large in size, but other crystals may err far more: in LiH the method missed nearly all of the gap's measured fall from 0 to 300 K."}, "notes": ["Each shift, and each change of the cell, is from the static crystal, whose atoms are at rest. A band edge's shift is positive upward in energy. The edges' wave vectors are the ground state's, and a real or warm crystal may order its valleys otherwise. Excitons, spin–orbit coupling and the phonons' anharmonicity are left out.", "The thermal expansion is by the quasi-harmonic approximation to first order, in the learned potential PET-OMAD, on a structure that the potential relaxed and DFT didn't. Its strains are put on the cell that is given, and DFT gives their effect on the gap.", "That expansion may be far off, as the learned potential that gives it has no dispersion, which layers, chains and molecules need.", "The phonons were calculated in one supercell, of 72 atoms and with one wave vector for its electrons, and interpolated to a mesh of 8×22×18, with a correction for longer polar waves.", "The vibrations are calculated without rVV10, in the cell that was relaxed with it.", "In our tests on layered HfS₂ and MoSe₂, the gap's fall from 0 to 300 K at a fixed lattice was a fifth and a half of the measured one (PMC9502516 and PMC8978178), and the expansion made both misses larger.", "Fröhlich's binding, αħω, is what the field of the polar phonons alone would give a carrier at its band edge, and is only for comparison. Its mass is the square of the mean of √m over directions and over the edge's bands, a polar phonon's energy from the edge.", "The remaining notes are on the crystal's structure and ground state.", "A real form can lie above another if it is made at high pressure or temperature. DFT can also misrank two forms, as r²SCAN puts rutile above anatase, and hcp Co above bcc."], "caution": "Some of these results are doubtful; see the notes after them.", "values": {"slope_at_300_K_meV_per_K": null, "zero_point_shift_meV": null, "shift_at_300_K_meV": null, "change_from_0_to_300_K_meV": null, "band_gap_at_300_K_in_r²SCAN+rVV10_eV": null, "by_vibrations_at_a_fixed_lattice": {"slope_at_300_K_meV_per_K": -0.19, "zero_point_shift_meV": -44, "shift_at_300_K_meV": -81}, "valence_edge_at_a_fixed_lattice": {"at": "Γ", "slope_at_300_K_meV_per_K": 0.08, "zero_point_shift_meV": 23, "shift_at_300_K_meV": 36}, "conduction_edge_at_a_fixed_lattice": {"at": "Γ", "slope_at_300_K_meV_per_K": -0.11, "zero_point_shift_meV": -22, "shift_at_300_K_meV": -45}, "frohlich_coupling": {"hole": 0.67, "electron": 0.4}, "frohlich_binding_meV": {"hole": 17, "electron": 10}, "frohlich_mass_m_e": {"hole": 1.3, "electron": 0.44}, "mean_electronic_permittivity": 12.7, "mean_static_permittivity": 19.0, "mean_polar_phonon_meV": 26, "mean_phonon_meV": 17, "rms_displacement_along_one_axis_pm": {"Ge": {"0 K": 4.9, "300 K": 12.8}, "Se": {"0 K": 4.6, "300 K": 11.9}}}, "structure": {"cell": {"a": 10.957, "b": 3.798, "c": 4.547}, "sites": [["Ge", "4c", 0.1242, 0.25, 0.1164], ["Se", "4c", 0.3518, 0.25, 0.9896]], "relaxed_in": "r²SCAN+rVV10", "starting_structure": "a measured one from the Crystallography Open Database"}, "measured": ["The measured band gap is about 1.13 eV, an indirect gap, at room temperature, from a Tauc plot of absorption, on a single crystal, taken here to be of the form with space group Pnma (Lin et al., 2026).", "A measured gap includes the effects of vibrations and of spin–orbit coupling, which usually narrow it, and an optical one is lower again by the exciton's binding. Where the gap is indirect, a value that isn't said to be direct or indirect may be the lowest direct gap."], "ground_state": {"method": "r²SCAN+rVV10", "program": "our DFT code", "energy_above_hull_meV_per_atom": 29, "band_gap_eV": 1.03, "magnetic_order": "none"}, "notes_on_the_results": {"notes": ["The expansion changes the volume by +0.29% at 0 K and +1.61% at 300 K, by which temperature it has changed a by +0.80%, b by +0.17% and c by +0.62%.", "That would move the gap by +11 meV at 0 K and +33 meV at 300 K, with a slope of +0.112 meV/K.", "With that expansion the gap's shifts at 0 and 300 K would be −33 and −48 meV, with a slope of −0.077 meV/K. Those totals are too unsure to be among the values, and the shifts at a fixed lattice aren't those of a real crystal.", "Halving that mesh moves the shifts at 0 and 300 K by 6 and 4 meV, and the slope by 0.00 meV/K.", "In VASP's runs for the vibrations, the gap between the wave vectors of the ground state's edges is 1.06 eV before any shift.", "The modes that slide and bend the layers are therefore rough, and so is the slope, which they feed.", "The remaining notes are on the crystal's structure and ground state.", "The crystal lies 29 meV per atom above another structure of this formula, one from Alexandria in space group R-3m.", "At its size, the gap in r²SCAN+rVV10 is typically 20 to 40% too narrow, by our tests, and can be under half the real one."]}, "run_times": {"this_property": ["Our DFT code, r²SCAN single point (8 atoms, 120 k-points): 12 s on 4 vCPUs (Intel Xeon).", "Our DFT code, r²SCAN DFPT permittivity and Born charges with their ground state (8 atoms, 120 k-points, 288-point k-mesh for the field's response in a reduced basis): 3.1 min on 16 vCPUs (AMD EPYC).", "The learned potential PET-OMAD, relaxation, and quasi-harmonic phonons in supercells (8-atom unit cell): 74 s on 4 vCPUs (AMD EPYC).", "Our DFT code, r²SCAN+rVV10 single point, 4 runs (8 atoms, 210 k-points): 11 to 19 s each on 4 vCPUs, summing to 59 s.", "Our DFT code, r²SCAN+rVV10 single point with band energies, 9 runs (8 atoms): from 8 s (60 k-points, bands at 20 k-points) to 32 s (60 k-points, bands at 48 k-points) on 4 vCPUs, summing to 3.0 min."]}}